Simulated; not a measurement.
{"formula": "Ti3Nb2Ge3", "space_group": "P6_3/mcm", "property": "optical response and colour of a metal", "method": {"name": "r²SCAN", "program": "dft", "known_error": "In our tests on 21 metals, its reflectance near 633 nm missed the measured one by 4 percentage points in the median, but by 19 to 28 in copper, TiN and AuAl₂, and in an earlier test by 38 in VN."}, "notes": ["The spectrum is that of independent particles, without local fields or spin–orbit coupling. The free electrons' damping isn't calculated, but taken as 0.1 eV. The transitions between bands are smeared by 0.1 eV, and their lifetimes, which would smooth peaks and dips, are left out.", "A reflectance is a flat surface's at normal incidence, and the colour is that of its mirror reflection in daylight. They and ε are means over polarisations. The film is free-standing and has that mean ε, and the sunlight is AM1.5G. The sphere is far smaller than the wavelength, and a value for a range is a mean over photon energy.", "The lowest plasmon is taken as the first energy at which ε₁ rises through zero with an ε₂ under 2, or under 5 if that zero is sharp. The strongest peak of energy loss can lie far higher. Over 8 eV ε₁ often grazes zero, so the plasmon can be many eV wide, and another zero could have counted. Its energy hasn't been tested against measurement."], "structure": {"cell": {"a": 7.64, "c": 5.302}, "sites": [["Ti", "6g", 0.2605, 0, 0.25], ["Nb", "4d", "1/3", "2/3", 0], ["Ge", "6g", 0.6198, 0, 0.25]], "relaxed_in": "r²SCAN", "starting_structure": "a calculated one, made by putting other elements into a structure from the Materials Project or the Crystallography Open Database and relaxing it with the learned potential PET-OMat"}, "values": {"unscreened_plasma_energy_of_free_electrons_eV": 2.62, "least_unscreened_plasma_energy_over_polarisations_eV": 1.85, "polarisation_of_plasmon_and_onset": "along c", "lowest_plasmon_eV": 19.02, "interband_onset_eV": null, "reflectance_percent": {"450 nm": 47, "550 nm": 53, "633 nm": 55, "650 nm": 55}, "permittivity_at_633_nm": {"ε1": 0.75, "ε2": 22}, "interband_ε2": {"0.5 eV": 55, "0.75 eV": 31, "1 eV": 36, "1.25 eV": 40, "1.5 eV": 30, "2 eV": 21, "3 eV": 12, "5 eV": 12}, "colour_CIELAB": {"L*": 77, "a*": -1, "b*": 6, "C*": 6}, "sunlight_absorbed_by_an_opaque_piece_percent": 44, "daylight_through_a_10_nm_film_percent": 24, "width_of_hyperbolic_range_eV": 0.0, "absorption_of_a_small_sphere_in_water_um2_per_um3": {"400 to 700 nm": 15, "700 to 1350 nm": 4.3}, "mean_interband_ε2_from_800_to_2500_nm": 36}, "ground_state": {"method": "r²SCAN", "program": "dft", "energy_above_hull_meV_per_atom": 47, "magnetic_order": "none"}, "notes_on_the_results": {"notes": ["The free electrons' plasma energy is 2.62 eV (1.8 across c and 3.7 along c). The plasmon is given for light polarised along c, where the crystal conducts best. That polarisation's ε₁ first rises through zero at 0.90 eV, but with an ε₂ of 30 that is too damped to count as a plasmon. The lowest zero that is sharp, or has little loss, is the plasmon at 19.02 eV.", "Up to 8 eV, the mean ε₂ of the transitions between bands has local peaks of 42 at 1.2 eV and 13 at 4.6 eV. For light polarised along c, the ε₂ of the transitions between bands is already over 1 at 0.3 eV, the lowest energy that is looked at, so no onset is given. A clear window, in which it stays under 1 just above the plasmon, is looked for only where the plasmon lies under 5 eV.", "At 633 nm, by axis, ε is 2.3 + 23i across c and −2.5 + 19i along c.", "The absorption of a small sphere of it in water has no strong, clear peak between 0.5 and 5 eV, but rises to 38 μm² per μm³ by 5 eV. The sphere's plasmon needs ε₁ near −3.5 and a small ε₂.", "From 4.69 eV to 5.43 eV, ε₁ is negative for one polarisation and positive for another, and that is the widest of several such stretches. But to count as hyperbolic it has to be larger in size than ε₂ in both, and no such range is 0.05 eV wide. Within that stretch it comes nearest at 4.90 eV, where ε is 2.7 + 12i across c and −3.1 + 13i along c."]}, "run_times": {"this_property": ["r²SCAN single point with independent-particle optics (16 atoms, 288 k-points, 236 bands, k·p interpolation between the k-points): 3.7 min on 4 vCPUs (AMD EPYC)."]}}